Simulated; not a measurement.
{"formula": "GdTaO4", "space_group": "C2/c", "property": "altermagnetism and spin splitting", "method": {"name": "r²SCAN", "program": "dft", "known_error": "Its classing of a given order agreed with a second analysis for all 137 antiferromagnets in our tests, so it is as sure as the calculated order and structure."}, "notes": ["The values leave out spin–orbit coupling.", "The remaining notes are on the crystal's structure and ground state.", "In a wide-gap oxide of Ti, V, Nb, Ta, Mo or W, the gap in r²SCAN is typically 0 to 15% below the measured edge of absorption, by our tests.", "r²SCAN can choose the wrong magnetic order, or give one to a crystal that really has none."], "values": {"is_altermagnet": false, "largest_spin_moment_within_a_sphere_μB": 6.87}, "structure": {"cell": {"a": 7.052, "b": 11.092, "c": 5.087, "beta": 130.34}, "sites": [["Gd", "4e", 0, 0.1317, 0.25], ["Ta", "4e", 0, 0.6006, 0.25], ["O", "8f", 0.1547, 0.2917, 0.6607], ["O", "8f", 0.2394, 0.4685, 0.2075]], "relaxed_in": "r²SCAN", "starting_structure": "a calculated one from the Materials Project"}, "ground_state": {"method": "r²SCAN", "program": "dft", "energy_above_hull_meV_per_atom": 0, "magnetic_order": "antiferromagnetic"}, "notes_on_the_results": {"notes": ["In the calculated order, spins are opposed in all of the Gd–Gd pairs at 3.77 Å and in all at 3.87 Å. The real crystal's pattern can be another.", "It isn't an altermagnet, since an inversion takes one spin's atoms to the other's, which makes the two spins' bands the same at every k-point. None of the orders that were searched is one."]}}